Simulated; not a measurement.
{"formula": "BiCdS2Br", "space_group": "C2/m", "property": "point defect", "of": {"defect": "O on Br's site"}, "method": {"name": "r²SCAN supercell at one k-point, searched from several starting structures in PBEsol, corrected for its size, and set against HSE06's band edges", "program": "VASP 6.6.1, with our DFT code for the band edges and the permittivity, and pydefect 0.10.1 for the correction", "known_error": "Twenty-four acceptors' levels were 0.26 eV from measured ones on average, and mostly too deep; formation energies were 0.5 eV off for Schottky and Frenkel pairs, nearly all in halides, and a like calculation of neutral oxygen vacancies was 0.8 eV off."}, "notes": ["Charges from +3 to −1 were calculated, in a supercell of 50 atoms whose images lie 9.7 Å apart. There, at one mean-value k-point, away from Γ, VASP relaxed 17 defect structures with PBEsol, and then, with r²SCAN, the best at each charge that the defect held. A relaxation stops, often at its first step in the second functional, once it is predicted to gain under 4 meV more in the first or 8 meV in the second, and that gain is counted. One that runs out of steps may have up to 50 meV left. The size correction (after Kumagai and Oba) uses a static permittivity of 15 to 53 by axis.", "The remaining notes are on the crystal's structure and ground state.", "Without spin–orbit coupling, the gap in r²SCAN of a compound of Pb, Bi or Po can be far wider than the real one, as it is in PbTe and Bi₂Te₃.", "With spin–orbit coupling a gap in r²SCAN is usually too narrow, so it needn't be nearer the real one than the gap without."], "caution": "Some of these results are doubtful; see the notes after them.", "values": {"host_band_gap_eV": 2.58, "stable_charges": [3, 1, -1], "transition_levels": [{"charges": "+3/+1", "above_valence_band_eV": null, "below_conduction_band_eV": null}, {"charges": "+1/-1", "above_valence_band_eV": 0.95, "below_conduction_band_eV": 1.63}], "formation_energy_with_fermi_level_at_valence_band_top_eV": {"+3": null, "+2": 0.6, "+1": 1.03, "-1": 2.93}, "formation_energy_with_fermi_level_in_mid_gap_eV": 1.64, "growth_for_these_energies": {"favours_the_defect": "most", "chemical_potentials_from_elements_at_0_K_eV": {"O": -2.17, "Br": -1.08}, "in_equilibrium_with": ["Br₂ gas at 1000 K and 1 bar", "solid CdS from the Materials Project", "solid Bi₂S₃ from the Materials Project", "solid BiOBr from the Materials Project"]}}, "structure": {"cell": {"a": 13.073, "b": 4.03, "c": 9.656, "beta": 91.58}, "sites": [["Bi", "4i", 0.283, 0, 0.1941], ["Cd", "2a", 0, 0, 0], ["Cd", "2c", 0, 0, 0.5], ["S", "4i", 0.0812, 0, 0.7564], ["S", "4i", 0.3563, 0, 0.9464], ["Br", "4i", 0.3625, 0, 0.57]], "relaxed_in": "r²SCAN", "starting_structure": "a measured one from the Crystallography Open Database"}, "ground_state": {"method": "r²SCAN", "program": "our DFT code", "energy_above_hull_meV_per_atom": 0, "magnetic_order": "none"}, "notes_on_the_results": {"notes": ["Aligned by the mean electrostatic potential, HSE06's valence-band top lies 0.36 eV below r²SCAN's, and its conduction-band bottom 0.09 eV above r²SCAN's, whose gap is 2.13 eV with the supercell's settings. These values leave out spin–orbit coupling, which narrows the ground state's gap by 0.43 eV. Unless it is said below, a deep level stays put while those edges move, so its depth changes by that edge's shift.", "The level (+1/−1) takes more than one electron at once (negative U), and there the charge 0 lies 0.52 eV higher.", "At a charge of −1, it has 1 Bi at 2.09 Å and 2 Cd at 2.27 Å, where Br had 2 Cd at 2.80 Å, and lies 0.9 Å off the site, and one Bi atom has moved 1.0 Å towards the defect's site. At a charge of +1, it has 1 S at 1.59 Å and 1 Cd at 2.14 Å, where Br had 2 Cd at 2.80 Å (of which 1 Cd is now 3.74 Å away), and lies 2.4 Å off the site. At a charge of +3, it has 1 Bi at 2.07 Å and 2 Cd at 2.28 Å, where Br had 2 Cd at 2.80 Å, and lies 0.8 Å off the site, and one S atom has moved 1.6 Å away from the defect's site, and two S have formed a bond of 2.07 Å.", "Where this defect's charge is +3, an atom has left its site, or a carrier lies some way off, so the defect has no clear centre. The size correction's point charge is then put at whichever of several places, among the defect's parts, makes the correction largest. One point charge describes so extended a defect only roughly, so that energy and its levels are less sure.", "These numbers aren't settled, and are only for information. With the Fermi level at the valence-band top, the formation energy came out at 2.50 eV at a charge of 0.", "Br₂ and O₂ are taken as no richer than at 1000 K and 1 bar, and all else is at 0 K. With the Fermi level near enough to the valence-band top its energy may be below zero, and if so it would form until it had pushed the Fermi level back.", "At a charge of +1 it has moved so far that it is really an interstitial beside a vacancy. Only the nearest neighbours are listed, so longer bonds may be left out. In such a compound of Bi, HSE06's gap may be too wide as well as too narrow, and the levels' depths err with it. The edges' error also passes into the formation energies of charged states, and of those with a shallow or localised carrier.", "At one or more charges, the potentials at the distant atoms, on which the correction for the supercell's size is aligned, disagree among themselves. So that correction is unusually uncertain there, and the values that it's likeliest to spoil aren't given."]}, "run_times": {"this_property": ["Our DFT code, r²SCAN single point, 2 runs (10 atoms): 8 s (40 k-points) and 15 s (162 k-points) on 4 vCPUs (AMD EPYC).", "Our DFT code, HSE06 single point with band energies (10 atoms, 48 k-points, bands at 1 k-point): 42 s on 16 vCPUs (AMD EPYC).", "Our DFT code, r²SCAN single point with band energies (10 atoms, 96 k-points, bands at 4 k-points): 19 s on 4 vCPUs (Intel Xeon).", "Our DFT code, r²SCAN DFPT Γ-point phonons, permittivity and Born charges with their ground state (10 atoms, 60 k-points, further k-points of its own for the field's response): 53 s on 16 vCPUs (AMD EPYC).", "pydefect, finite-size charge corrections, 22 runs: 2 to 4 s each on 4 vCPUs, summing to 50 s.", "Its runs, timed or not, include those on the perfect crystal, and any on an element, but not those behind its hull of competing phases."]}}